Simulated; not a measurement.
{"formula": "Pd10Au11Sn3", "space_group": "P4mm", "property": "Bader charges", "method": {"name": "r²SCAN, with Bader's analysis of the density", "program": "our DFT code", "known_error": "In our tests on over 100 crystals, our DFT code's and VASP's mean charges of an element differed by 0.01 e in the median, and by about 0.3 e at most, in perchlorates, where our DFT code's match a calculation with all the electrons."}, "notes": ["Sites are numbered by element in the order of the structure's list, and are given only where an element's atoms differ by 0.05 e or more.", "A Bader charge is not an oxidation state: in a salt it's usually smaller, and in an alloy it also counts how the atoms share the space.", "Our own script averages the atoms' charges, and gives any maximum of the density on a bond between two like atoms of a non-metal or metalloid to those atoms.", "Electrons between the atoms, as in an electride, count as an atom's unless the density has a maximum there.", "The values leave out spin–orbit coupling."], "values": {"mean_charges_e": {"Pd": -0.22, "Au": -0.04, "Sn": 0.87}, "charges_of_unlike_sites_e": {"Pd1": 0.04, "Pd2": -0.26, "Pd3": -0.28, "Pd4": -0.22, "Pd5": -0.15, "Pd6": -0.29, "Pd7": -0.3, "Au1": 0.0, "Au2": 0.0, "Au3": -0.11, "Au4": -0.02, "Au5": 0.01, "Au6": -0.15, "Au7": 0.0, "Au8": -0.01}, "mean_basin_volumes_Å3": {"Pd": 16.1, "Au": 17.5, "Sn": 15.7}}, "structure": {"cell": {"a": 4.041, "c": 24.557}, "sites": [["Pd", "1a", 0, 0, 0], ["Pd", "1a", 0, 0, 0.1608], ["Pd", "1a", 0, 0, 0.3216], ["Pd", "1a", 0, 0, 0.4853], ["Pd", "2c", 0.5, 0, 0.0807], ["Pd", "2c", 0.5, 0, 0.2402], ["Pd", "2c", 0.5, 0, 0.4015], ["Au", "1a", 0, 0, 0.6558], ["Au", "1a", 0, 0, 0.8305], ["Au", "1b", 0.5, 0.5, 0.0012], ["Au", "1b", 0.5, 0.5, 0.6591], ["Au", "1b", 0.5, 0.5, 0.8318], ["Au", "2c", 0.5, 0, 0.5699], ["Au", "2c", 0.5, 0, 0.7443], ["Au", "2c", 0.5, 0, 0.9176], ["Sn", "1b", 0.5, 0.5, 0.1571], ["Sn", "1b", 0.5, 0.5, 0.3184], ["Sn", "1b", 0.5, 0.5, 0.4779]], "relaxed_in": "r²SCAN", "starting_structure": "a calculated one from the Open Quantum Materials Database"}, "ground_state": {"method": "r²SCAN", "program": "our DFT code", "energy_above_hull_meV_per_atom": 27, "magnetic_order": "none"}, "run_times": {"this_property": ["Our DFT code, r²SCAN single point with Bader charges (24 atoms, 242 k-points): 33 s on 16 vCPUs (AMD EPYC)."]}}